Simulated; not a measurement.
{"formula": "LaY3N4", "space_group": "P2/c", "property": "large polarons", "method": {"name": "r²SCAN, by Fröhlich's model and Feynman's solution of it, from the band masses, the Born charges and the vibrations at Γ", "program": "dft", "known_error": "In our tests on six simple semiconductors and halides, the electrons' coupling lay within 20% of the value that follows from measurements in five (listed by Devreese, arXiv:cond-mat/0004497) and was half of it in CuCl (whose measured phonon we took from memory), and holes, edges of d or f bands and compounds of Pb, Bi or Po weren't tested."}, "caution": "Some of these results are doubtful; see the notes after them.", "structure": {"cell": {"a": 6.129, "b": 7.083, "c": 6.119, "beta": 109.52}, "sites": [["La", "2e", 0, 0.1265, 0.25], ["Y", "2e", 0, 0.6212, 0.25], ["Y", "2f", 0.5, 0.3769, 0.25], ["Y", "2f", 0.5, 0.8692, 0.25], ["N", "4g", 0.2522, 0.3808, 0.5077], ["N", "4g", 0.2628, 0.1343, 0.9966]], "relaxed_in": "r²SCAN", "starting_structure": "a calculated one from the Alexandria database"}, "values": {"electron_frohlich_coupling": null, "electron_polaron_binding_meV": null, "electron_polaron_mass_m_e": null, "hole_frohlich_coupling": null, "hole_polaron_binding_meV": null, "hole_polaron_mass_m_e": null, "mean_longitudinal_polar_phonon_meV": null}, "ground_state": {"method": "r²SCAN", "program": "dft", "energy_above_hull_meV_per_atom": 44, "magnetic_order": "none"}, "notes_on_the_results": {"notes": ["A vibration at Γ is imaginary, at 56i cm⁻¹, so the crystal would distort. That vibration's kinetic energy is 84% N and 10% Y. The model can't be solved with that vibration. ε∞, which doesn't depend on the vibrations, is 10.29.", "The remaining notes are on the crystal's structure and ground state.", "At its size, the gap in r²SCAN is typically 20 to 40% too narrow, by our tests, and can be under half the real one."]}, "run_times": {"this_property": ["r²SCAN DFPT Γ-point phonons, permittivity and Born charges with their ground state (16 atoms, 144 k-points, further k-points of its own for the field's response): 4.2 min on 16 vCPUs (Intel Xeon).", "r²SCAN single point with band energies, 4 runs (16 atoms, 90 k-points): from 5 s (bands at 27 k-points) to 20 s (bands at 105 k-points) on 16 vCPUs, summing to 45 s.", "r²SCAN single point with band energies, 2 runs (16 atoms, 90 k-points): 22 s (bands at 1 k-point) and 26 s (bands at 18 k-points) on 4 vCPUs (Intel Xeon).", "Together these used 82 vCPU-minutes."]}}